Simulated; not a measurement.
{"material": "amorphous As₃₅Te₅₃S₁₂", "nominal_atomic_percent": {"As": 35.0, "S": 12.0, "Te": 53.0}, "how_its_cells_were_made": "A learned potential (a NEP) cooled 6 melts of about 100 atoms (starting temperature 1200 K) at 0.7 K/ps, under 0.3 GPa, and another, PET-MAD, annealed them. VASP, in r²SCAN+rVV10 without spin, then relaxed each glass's atoms and volume at 0 K. The melts were cooled under a load, which was chosen to bring six trial glasses near their measured densities. So fast a quench leaves more disorder than a real glass has, and the composition may really crystallise or unmix.", "cell": "Number 6 of 6. One cell's values scatter about the glass's.", "atoms_in_the_cell": {"As": 36, "S": 12, "Te": 54}, "structure": {"method": "A learned potential's quench, last relaxed in r²SCAN+rVV10 by our DFT code.", "cubic_cell_side_angstrom": 14.776, "positions_angstrom": {"As": [[1.98, 5.7, 2.64], [12.78, 5.71, 8.82], [1.28, 10.69, 10.49], [8.78, 11.28, 1.33], [8.89, 1.59, 5.28], [1.02, 14.55, 6.41], [7.33, 9.18, 8.8], [0.03, 4.09, 5.16], [12.03, 3.47, 1.21], [10.69, 14.32, 8.27], [6.23, 8.54, 6.66], [8.79, 2.95, 0.41], [12.67, 10.84, 8.22], [11.86, 8.86, 6.83], [5.68, 0.04, 6.51], [10.54, 13.77, 14.01], [0.85, 13.96, 12.1], [4.19, 6.79, 2.28], [1.73, 5.29, 8.17], [14.11, 12.5, 13.45], [5.03, 3.69, 1.23], [1.87, 7.13, 4.7], [1.66, 11.47, 4.2], [10.73, 10.93, 2.89], [3.1, 2.3, 11.61], [5.09, 11.82, 9.39], [13.74, 0.97, 7.21], [12.89, 14.26, 14.74], [9.68, 8.02, 4.33], [11.5, 4.84, 3.24], [11.74, 7.11, 2.1], [9.23, 13.75, 1.4], [0.61, 7.82, 12.28], [5.87, 11.77, 12.75], [9.4, 6.0, 5.7], [4.4, 12.45, 0.83]], "S": [[5.27, 9.31, 9.89], [2.32, 12.14, 11.87], [10.46, 1.78, 1.46], [4.0, 8.07, 4.11], [5.18, 4.89, 3.16], [14.06, 6.08, 4.92], [12.47, 13.9, 6.87], [0.27, 3.75, 7.49], [2.38, 8.79, 11.17], [6.38, 12.97, 14.64], [6.33, 11.63, 7.62], [2.97, 5.84, 6.3]], "Te": [[4.88, 13.62, 3.19], [2.59, 1.05, 9.36], [11.01, 13.52, 3.31], [4.54, 5.85, 12.54], [12.52, 10.49, 0.97], [14.2, 13.48, 9.89], [7.17, 11.09, 3.49], [6.47, 5.29, 14.42], [9.09, 3.58, 11.35], [4.08, 7.93, 8.14], [13.18, 6.38, 14.74], [10.78, 11.17, 13.65], [13.33, 4.61, 11.2], [2.61, 11.78, 8.31], [7.42, 8.38, 3.01], [6.17, 9.23, 13.58], [0.71, 2.55, 14.68], [6.43, 2.44, 5.78], [13.19, 9.76, 4.68], [13.43, 1.48, 13.04], [8.2, 11.82, 11.54], [8.16, 14.31, 10.34], [14.11, 2.16, 2.29], [12.83, 9.57, 10.53], [2.8, 1.7, 5.63], [12.64, 2.37, 5.21], [9.51, 9.91, 6.21], [11.82, 14.57, 10.76], [11.07, 7.56, 9.77], [4.85, 3.97, 10.58], [2.76, 14.42, 14.73], [10.27, 11.73, 8.76], [5.29, 0.13, 9.2], [10.21, 2.75, 7.31], [2.05, 8.56, 14.37], [7.6, 6.69, 9.77], [0.15, 13.65, 4.18], [9.54, 7.3, 0.66], [7.85, 2.9, 8.95], [0.82, 12.36, 0.8], [10.72, 5.64, 13.5], [8.3, 8.08, 12.24], [8.9, 4.61, 3.52], [8.16, 13.98, 6.23], [0.56, 7.78, 1.78], [4.88, 0.85, 12.87], [0.74, 10.06, 6.21], [1.15, 5.26, 11.78], [6.97, 5.99, 6.71], [0.01, 7.33, 8.55], [8.36, 1.41, 12.99], [3.02, 1.09, 2.99], [3.83, 12.02, 5.53], [6.82, 1.82, 1.77]]}}, "density": {"method": "The volume that VASP's r²SCAN+rVV10 gave after the learned potential's quench.", "known_error": "It was about 4% under the measured density in 32 chalcogenide glasses and films.", "g_per_cm3": 5.13}, "thermal_conductivity": {"method": "Calculated by the harmonic theory of Allen and Feldman, in r²SCAN+rVV10 without spin, by our plane-wave PAW DFT code. That relaxed the cell's atoms again at its volume, to 0.003 eV/Å, and found its force constants by perturbation theory, at 300 eV and Γ. They were interpolated to 4×4×4 wavevectors. The long-ranged forces of the Born charges are left out in this cell, where the filled and empty levels at that k-point, which may be a defect's, lie within 0.5 eV, and the levels there are smeared by 0.05 eV. A mode's diffusivity sums its couplings to the others by the heat flux, and we gave that sum's delta function a Gaussian's standard deviation of 0.32 meV, which is four spacings of the lower half of the modes. The modes have Bose–Einstein statistics, and the structure is frozen at every temperature. Anharmonicity, the long free paths of sound waves, any electrons' heat and a film's interfaces are left out.", "known_error": "It usually reads low, and it failed its check on changes. For about 35 chalcogenide glasses and films at room temperature, it gave a median of about 0.75 of the measured value, and 0.6 to 1.15 for eight in ten. Most bulk selenides read about 0.7, as did Ge₂Sb₂Te₅, the best-measured film, while one laboratory's films and two Te-rich glasses mostly read high. It followed the changes among bulk Ge–Ga–Se glasses, but among like tellurides it did worse than assuming none. Other temperatures are unchecked, and many such glasses soften or crystallise below 600 K.", "at_300_k_w_per_m_k": 0.13, "along_x_y_and_z_at_300_k_w_per_m_k": [0.127, 0.122, 0.14], "by_temperature_w_per_m_k": {"100 K": 0.122, "150 K": 0.127, "200 K": 0.128, "250 K": 0.129, "300 K": 0.13, "400 K": 0.13, "500 K": 0.131, "600 K": 0.131}}, "run_times": ["r²SCAN+rVV10 relaxation, perturbation theory and Allen–Feldman sums in our DFT code (102 atoms): 2,561 s on 16 vCPUs (AMD EPYC)."]}